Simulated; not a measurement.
{"material": "Cr(110) on N-ended TaN(10−12) (tungsten carbide structure)", "family": "metal films on conducting carbides and nitrides", "design": {"metal": "Cr(110)", "substrate": "theta-TaN(10-12):N"}, "interface": "Cr(110) on N-ended TaN(10−12) (tungsten carbide structure)", "metal_structure": "bcc", "model": "A clean film on a clean face, at 0 K. It is strained to a common cell with at least six of its atoms to a layer, and never to a smaller one or a multiple of that, even where the two lattices match, so it usually meets the face at many different sites. The work of adhesion is the work to part them, or twice the metal's surface energy if that is less. The contact angle follows from it by the Young–Dupré equation.", "method": "r²SCAN+rVV10 with PAW at 450 eV, in our DFT code. The learned potential PET-MAD searched for the face's reconstruction and the film's placing, and DFT relaxed the lowest that it found, with the ceramic's lower half held and the film's outer layers rigid. There is no dipole correction. Each material's crystal and surface energy, and an insulator's band edges, were calculated once beforehand, and aren't among this design's timed runs.", "check_against_measurements": {"summary": "The work of adhesion was compared with published wetting, mostly read at second hand (Samsonov 1980, Xiao 1996, Nicholas 1998, Frage 2002, and others). Nearly all is of liquid drops, whose works were divided by 0.78, the median ratio of the liquids' measured tensions to the calculated surface energies. Only six pairs on these crystals were scored, too few for a verdict. Changes between Ag, Cu, Co and Ni on TiN were 0.89 J/m² off, against 1.68 for predicting none. The one change of substrate was 2.7 J/m² off, against a single doubtful angle for Co on ZrN, so the least change is supported only for a change of metal. On TiN and TiC, Ag, Cu, Co and Sn came out 0.5 to 1.2 J/m² too high. Pairs that reacted in the laboratory or were disputed were left out, though some are allowed here, such as Co on TiC. The angle was not scored, and the height is unchecked. Those six are all on the rock salt structure. Two that were found later, Cu on Mo₂C and Ag on Ti₂SnC, were missed by 0.1 and 0.2 J/m². The second was calculated to wet fully, so its value is just twice silver's surface energy. The other structures are unchecked, as are films of Sb, Bi and compounds.", "properties": {"work of adhesion": {"bar": "missed, with an error in a change of 1.30 J/m² where at most 0.45 was allowed, on 4 independent changes where 8 were needed", "least_change_taken_as_resolved": "1.5 J/m²"}}}, "warnings": ["This face's ending names its highest atoms, or an ionic crystal's highest cation, which needn't make up its whole outer plane.", "This method makes chromium far too magnetic, with 2.4 to 2.8 μB inside test films and a lattice constant of 2.945 Å in our DFT code, and 2.7 μB and 2.950 Å for the crystal in VASP, against a measured 0.62 μB and 2.884 Å (as quoted by Harris-Lee et al. 2021, arXiv:2103.02532). Held nonmagnetic, in cells of other strains, its surface energy was a quarter higher, and its work to part about 0.1 J/m² higher on three oxides and 1.0 higher on one nitride. So its values needn't be real chromium's.", "The pair was screened for reactions by a potential with no spin, which can miss this metal's."], "caution": "Some of these results are doubtful; see the notes after them.", "work_of_adhesion_J_per_m2": 3.33, "work_to_part_J_per_m2": 3.33, "work_to_part_before_sides_relax_J_per_m2": 5.06, "work_to_part_by_PET_MAD_J_per_m2": 3.51, "given_back_as_sides_relax_J_per_m2": {"film": 0.63, "ceramic": 1.1}, "contact_angle_degrees": 86, "metal_surface_energy_J_per_m2": 3.13, "ceramic_surface_energy_mean_of_both_faces_J_per_m2": 3.75, "first_layer_above_highest_ceramic_atom_angstrom": 1.34, "first_layer_to_nearest_ceramic_atom": {"Cr–N": {"least_angstrom": 1.81, "mean_angstrom": 2.32, "film_atoms": 8, "film_atoms_near_the_least": 6, "near_means_within_angstrom": 0.35}, "Cr–Ta": {"least_angstrom": 2.59, "mean_angstrom": 2.82, "film_atoms": 8, "film_atoms_near_the_least": 6, "near_means_within_angstrom": 0.35}}, "in_the_top_angstrom_of_a_cell_of_the_bare_face": "1 N and 1 Ta", "area_angstrom2": 51.3, "film_principal_strains": [0.0552, -0.0094], "angle_as_laid_between_film_shortest_in_plane_bond_and_face_shortest_repeat_degrees": 33.6, "k_mesh": [4, 3, 1], "crystals": ["TaN is indexed in P-6m2, with a = 2.930 Å, c = 2.880 Å, as DFT relaxed it. It started from the Crystallography Open Database's entry 1538016, which PET-MAD relaxed first."], "structure_relaxed_by_PET_MAD": {"cell_angstrom": [[5.214, 2.618, 0.0], [-3.944, 7.855, 0.0], [0.0, 0.0, 26.498]], "elements": ["N", "N", "N", "Ta", "Ta", "Ta", "N", "N", "N", "Ta", "Ta", "Ta", "N", "N", "N", "Ta", "Ta", "Ta", "N", "N", "N", "Ta", "Ta", "Ta", "N", "N", "N", "Ta", "Ta", "Ta", "N", "N", "N", "Ta", "Ta", "Ta", "N", "N", "N", "Ta", "Ta", "Ta", "Cr", "Cr", "Cr", "Cr", "Cr", "Cr", "Cr", "Cr", "Cr", "Cr", "Cr", "Cr", "Cr", "Cr", "Cr", "Cr", "Cr", "Cr", "Cr", "Cr", "Cr", "Cr", "Cr", "Cr", "Cr", "Cr", "Cr", "Cr", "Cr", "Cr", "Cr", "Cr"], "positions_angstrom": [[3.078, 6.466, 13.75], [4.406, 3.859, 13.425], [1.764, 9.088, 13.75], [1.212, 7.17, 12.964], [2.487, 4.508, 12.904], [3.787, 1.928, 12.902], [0.65, 3.589, 12.334], [1.951, 0.999, 12.334], [-0.665, 6.224, 12.396], [-1.262, 4.289, 11.754], [0.062, 1.672, 11.67], [-2.574, 6.903, 11.753], [1.959, 5.904, 11.24], [3.245, 3.269, 11.163], [0.645, 8.519, 11.24], [0.026, 6.57, 10.412], [1.337, 3.963, 10.368], [2.662, 1.325, 10.368], [-0.621, 2.979, 9.984], [0.704, 0.342, 9.984], [-1.928, 5.589, 10.014], [2.674, 6.26, 9.161], [3.988, 3.642, 9.161], [1.359, 8.878, 9.161], [0.733, 5.286, 8.696], [2.048, 2.667, 8.696], [-0.582, 7.904, 8.696], [-1.216, 5.946, 7.897], [0.098, 3.328, 7.897], [1.413, 0.71, 7.897], [3.369, 4.969, 7.48], [0.74, 10.206, 7.48], [2.054, 7.588, 7.48], [1.409, 5.625, 6.587], [2.724, 3.007, 6.587], [0.094, 8.243, 6.587], [-0.56, 4.637, 6.297], [0.755, 2.019, 6.297], [-1.874, 7.255, 6.297], [-2.522, 5.289, 5.5], [-1.208, 2.67, 5.5], [-3.837, 7.907, 5.5], [-0.517, 3.95, 15.003], [-2.406, 7.71, 15.004], [2.126, 5.331, 15.258], [0.282, 9.004, 15.258], [-0.166, 6.476, 15.144], [1.852, 2.577, 15.144], [-2.724, 5.195, 15.178], [-0.867, 1.213, 15.2], [-1.408, 5.853, 17.034], [0.548, 1.917, 16.95], [1.169, 7.148, 17.05], [3.076, 3.187, 17.015], [0.829, 4.534, 17.018], [-1.131, 8.434, 17.014], [-1.71, 3.244, 17.038], [-3.681, 7.171, 17.037], [-0.452, 3.874, 18.916], [-2.424, 7.801, 18.916], [2.156, 5.183, 18.916], [0.184, 9.11, 18.916], [-0.134, 6.492, 18.916], [1.838, 2.565, 18.916], [-2.741, 5.183, 18.916], [-0.769, 1.256, 18.916], [-1.438, 5.838, 20.998], [0.534, 1.91, 20.998], [1.17, 7.147, 20.998], [3.142, 3.219, 20.998], [0.852, 4.528, 20.998], [-1.12, 8.456, 20.998], [-1.755, 3.219, 20.998], [-3.727, 7.147, 20.998]]}, "structure_relaxed_by_DFT": {"cell_angstrom": [[5.214, 2.618, 0.0], [-3.944, 7.855, 0.0], [0.0, 0.0, 26.498]], "elements": ["N", "N", "N", "Ta", "Ta", "Ta", "N", "N", "N", "Ta", "Ta", "Ta", "N", "N", "N", "Ta", "Ta", "Ta", "N", "N", "N", "Ta", "Ta", "Ta", "N", "N", "N", "Ta", "Ta", "Ta", "N", "N", "N", "Ta", "Ta", "Ta", "N", "N", "N", "Ta", "Ta", "Ta", "Cr", "Cr", "Cr", "Cr", "Cr", "Cr", "Cr", "Cr", "Cr", "Cr", "Cr", "Cr", "Cr", "Cr", "Cr", "Cr", "Cr", "Cr", "Cr", "Cr", "Cr", "Cr", "Cr", "Cr", "Cr", "Cr", "Cr", "Cr", "Cr", "Cr", "Cr", "Cr"], "positions_angstrom": [[3.115, 6.504, 13.684], [4.473, 3.885, 13.429], [1.819, 9.086, 13.684], [1.26, 7.189, 12.934], [2.557, 4.525, 12.896], [3.842, 1.966, 12.896], [0.629, 3.635, 12.412], [1.977, 0.952, 12.412], [-0.647, 6.232, 12.347], [-1.257, 4.304, 11.695], [0.085, 1.682, 11.66], [-2.558, 6.894, 11.695], [1.972, 5.905, 11.234], [3.281, 3.287, 11.197], [0.655, 8.528, 11.233], [0.038, 6.576, 10.395], [1.349, 3.965, 10.387], [2.671, 1.332, 10.387], [-0.602, 2.987, 9.991], [0.722, 0.352, 9.991], [-1.915, 5.596, 9.997], [2.674, 6.26, 9.161], [3.988, 3.642, 9.161], [1.359, 8.878, 9.161], [0.733, 5.286, 8.696], [2.048, 2.667, 8.696], [-0.582, 7.904, 8.696], [-1.216, 5.946, 7.897], [0.098, 3.328, 7.897], [1.413, 0.71, 7.897], [3.369, 4.969, 7.48], [0.74, 10.206, 7.48], [2.054, 7.588, 7.48], [1.409, 5.625, 6.587], [2.724, 3.007, 6.587], [0.094, 8.243, 6.587], [-0.56, 4.637, 6.297], [0.755, 2.019, 6.297], [-1.874, 7.255, 6.297], [-2.522, 5.289, 5.5], [-1.208, 2.67, 5.5], [-3.837, 7.907, 5.5], [-0.118, 4.078, 14.365], [-2.057, 7.942, 14.364], [2.325, 5.396, 15.32], [0.458, 9.114, 15.319], [0.018, 6.565, 15.258], [2.06, 2.672, 15.157], [-2.561, 5.27, 15.189], [-0.679, 1.297, 15.235], [-1.285, 5.91, 17.236], [0.689, 1.984, 17.228], [1.334, 7.226, 17.279], [3.276, 3.283, 17.258], [0.975, 4.591, 17.217], [-0.994, 8.511, 17.217], [-1.576, 3.307, 17.246], [-3.547, 7.232, 17.246], [-0.301, 3.946, 19.304], [-2.273, 7.873, 19.304], [2.306, 5.255, 19.304], [0.334, 9.182, 19.304], [0.017, 6.564, 19.304], [1.989, 2.637, 19.304], [-2.59, 5.255, 19.304], [-0.618, 1.328, 19.304], [-1.287, 5.91, 21.386], [0.685, 1.982, 21.386], [1.32, 7.219, 21.386], [3.292, 3.291, 21.386], [1.003, 4.6, 21.386], [-0.969, 8.528, 21.386], [-1.604, 3.291, 21.386], [-3.576, 7.219, 21.386]]}, "notes_on_the_results": {"warnings": ["Some of the ceramic's atoms have moments in the joined cell, so its bare slab was relaxed with spin too, from those moments. That lowered it by 0.09 J/m², with moments that ended at up to 0.20 μB. The work to part allows for this, though only roughly, since the two cells' moments needn't be arranged alike. The ceramic's surface energy doesn't."]}, "run_times": ["search of a film's placings with PET-MAD (74 atoms): 44 s on 16 vCPUs (Intel Xeon).", "r²SCAN+rVV10 relaxation of a slab in our DFT code, 7 runs (32 to 74 atoms): 34 to 2,606 s each on 16 vCPUs (AMD EPYC, Intel Xeon)."]}